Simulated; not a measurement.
{"formula": "Sc6Hf2Zr", "space_group": "P-6m2", "property": "electric field gradients and quadrupole couplings", "method": {"name": "r²SCAN", "program": "dft", "known_error": "In our tests on 74 crystals, none a known magnet or with a U, 83 quadrupole couplings lay typically 10% from the measured ones, but small ones can be far off, and in four salts with nearly degenerate d orbitals Fe's Mössbauer splittings were mostly 1.6 to 3 times too large."}, "notes": ["The gradients are for atoms at rest. Vzz is the tensor's principal value of largest size. A coupling is the size of eQVzz/h, for the isotope's tabulated quadrupole moment Q (Stone, IAEA, INDC(NDS)-0833, 2021). A site's number counts its element's sites in the structure's order.", "Spin–orbit coupling is left out, which can move the gradients at and beside Hf. In our tests it moved some heavy elements' by next to nothing, and Bi's in Bi₂Se₃ by over half.", "The gradients are those of the magnetic state, whose order, uneven filling of the orbitals or slight distortion can give a site a gradient or an asymmetry that the structure's symmetry forbids. Where it makes a site's atoms differ, the largest is given. An NQR line leaves out the hyperfine field of that order, which would split it."], "caution": "Some of these results are doubtful; see the notes after them.", "values": {"sites": {"Sc1": {"Vzz_1e21_V_per_m2": 0.05, "asymmetry": 0.0, "Vzz_axis": "along c", "isotope": "45Sc", "quadrupole_coupling_size_MHz": 0.256, "highest_NQR_line_MHz": 0.055}, "Sc2": {"Vzz_1e21_V_per_m2": 0.95, "asymmetry": 0.0, "Vzz_axis": "along c (towards a neighbouring Sc)", "isotope": "45Sc", "quadrupole_coupling_size_MHz": 5.07, "highest_NQR_line_MHz": 1.09}, "Sc3": {"Vzz_1e21_V_per_m2": -0.13, "asymmetry": 0.0, "Vzz_axis": "along c", "isotope": "45Sc", "quadrupole_coupling_size_MHz": 0.701, "highest_NQR_line_MHz": 0.15}, "Hf": {"Vzz_1e21_V_per_m2": 20.2, "asymmetry": 0.0, "isotope": "177Hf", "quadrupole_coupling_size_MHz": 1645, "highest_NQR_line_MHz": 353}, "Zr": {"Vzz_1e21_V_per_m2": 6.79, "asymmetry": 0.0, "isotope": "91Zr", "quadrupole_coupling_size_MHz": 28.9, "highest_NQR_line_MHz": 8.67}}}, "structure": {"cell": {"a": 3.256, "c": 23.701}, "sites": [["Sc", "2g", 0, 0, 0.2238], ["Sc", "2g", 0, 0, 0.4352], ["Sc", "2h", "1/3", "2/3", 0.1087], ["Hf", "2h", "1/3", "2/3", 0.3308], ["Zr", "1a", 0, 0, 0]], "relaxed_in": "r²SCAN", "starting_structure": "a calculated one from the Alexandria database"}, "ground_state": {"method": "r²SCAN", "program": "dft", "energy_above_hull_meV_per_atom": 46, "magnetic_order": "ferromagnetic", "kind_of_order_is_decided_in_this_method": false}, "notes_on_the_results": {"notes": ["At Hf and Zr, a coarser mesh of k-points may change the gradient by up to a quarter, or by 0.04 × 10²¹ V/m² where it is small.", "The remaining notes are on the crystal's structure and ground state.", "The magnetic order is undecided, since the lowest states are too close to rank with confidence. DFT often gives a metal weak moments that the real one lacks, so this one's may not be real."]}, "run_times": {"this_property": ["r²SCAN single point with electric field gradients, 2 runs (9 atoms, spin-polarised): 48 s (1,089 k-points) and 82 s (2,500 k-points) on 16 vCPUs (AMD EPYC)."]}}